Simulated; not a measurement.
{"formula": "EuCdSn", "space_group": "P6_3mc", "property": "magnetic ground state among collinear orders", "method": {"name": "r²SCAN", "program": "dft", "known_error": "On compounds whose moments are Eu's in our tests, it told rightly whether a magnet has a net moment or is an antiferromagnet in 40 of 65, gave a net moment to 25 of the 51 antiferromagnets, and gave moments to all 6 that have no magnetic order. Its competing phases and elements may have used one too. Put on one zero, their energies agreed within 0.13 meV per atom in nine of ten, but about one magnetic run in fifty ended in another state."}, "notes": ["The moments are spins alone, and a site's is that within a sphere whose radius is about 0.4 of its atom's shortest bond.", "The values with spin–orbit coupling rest on a further run, with no atom moved and the spins started along c. All the others leave it out.", "The polarisation is averaged over about 0.1 eV.", "Eu's filled 4f levels lie too high, and can add states of one spin at the Fermi level, so the polarisation may be far too large.", "r²SCAN puts Eu's filled 4f levels too high, which narrows the gap of a compound of divalent Eu or closes it, and its volume can be 5% too small.", "r²SCAN can choose the wrong magnetic order in a metal."], "caution": "Some of these results are doubtful; see the notes after them.", "structure": {"cell": {"a": 4.94, "c": 7.853}, "sites": [["Eu", "2a", 0, 0, 0], ["Cd", "2b", "1/3", "2/3", 0.2022], ["Sn", "2b", "1/3", "2/3", 0.7889]], "relaxed_in": "r²SCAN", "starting_structure": "a calculated one from the Materials Project"}, "values": {"magnetic_order": "ferromagnetic", "kind_of_order_is_decided_in_this_method": true, "net_moment_μB_per_formula_unit": 7.02, "magnetisation_T": 0.99, "site_moments_μB": {"Eu": 6.89, "Sn": -0.05}, "spin_polarisation_at_fermi_level_percent": 75, "with_spin_orbit": {"sizes_of_spin_moments_μB": {"Eu": 6.85}, "net_spin_moment_μB_per_formula_unit": 6.99}, "without_it_on_the_same_k_points": {"sizes_of_spin_moments_μB": {"Eu": 6.89}, "net_spin_moment_μB_per_formula_unit": 7.02}, "list_of_orders": [{"order": "parallel spins", "energy_meV_per_magnetic_atom": 0}, {"order": "spins opposed in none of the Eu–Eu pairs at 3.93 Å and 2/3 at 4.94 Å", "energy_meV_per_magnetic_atom": 5.9}, {"order": "spins opposed in half of the Eu–Eu pairs at 3.93 Å and none at 4.94 Å", "energy_meV_per_magnetic_atom": 9.4}, {"order": "spins opposed in half of the Eu–Eu pairs at 3.93 Å and 2/3 at 4.94 Å", "energy_meV_per_magnetic_atom": 15.6}, {"order": "spins opposed in all of the Eu–Eu pairs at 3.93 Å and 2/3 at 4.94 Å", "energy_meV_per_magnetic_atom": 18.2}]}, "ground_state": {"method": "r²SCAN", "program": "dft", "energy_above_hull_meV_per_atom": 0}, "notes_on_the_results": {"notes": ["By their coarse meshes of k-points, the list's energies can be several meV off.", "This is the lowest state found from six collinear starts. The list's distances and energies, per Eu, are from rougher runs with fewer k-points, on the structure relaxed from parallel spins. With the full k-points, and relaxed only where that promised a gain, the best other state lies 6.3 meV per Eu higher. The list leaves out further states, from +24 up.", "Spin–orbit coupling takes the ground state's density of states at the Fermi level from 0.14 to 0.38 per eV per atom."]}}